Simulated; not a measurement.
{"formula": "RbInS2", "space_group": "C2/c", "property": "the band gap in LAK, TASK, mTASK or HLE17, semilocal stand-ins for a hybrid", "method": {"name": "a meta-GGA made for gaps, starting from the crystal as relaxed in r²SCAN+rVV10", "program": "VASP 6.6.1", "settings": {"functional": "LAK"}, "run_in": "LAK", "in_general": "Each meta-GGA is self-consistent on the ground state's structure and magnetic order, without spin–orbit coupling. Against measured gaps, our mean signed errors for s–p semiconductors and for insulators over 4.5 eV were: TASK +0.1 and −0.5 eV, mTASK +0.4 and +0.5, LAK −0.2 and −2.4, HLE17 −0.3 and −1.7, and r²SCAN −0.6 and −2.5. All were low for oxides with empty d shells, and TASK averaged −0.7 in oxides and fluorides. VASP gives the levels, and our own scripts find the band edges. Any check in GPAW calls Libxc through a wrapper of our own for LAK and HLE17, and makes some of its PAW files afresh."}, "structure": {"cell": {"a": 11.079, "b": 11.079, "c": 15.595, "beta": 100.26}, "sites": [["Rb", "8f", 0.035, 0.1876, 0.3874], ["Rb", "8f", 0.2156, 0.4384, 0.1133], ["In", "8f", 0.1017, 0.1882, 0.6594], ["In", "8f", 0.1469, 0.4367, 0.8408], ["S", "4e", 0, 0.428, 0.25], ["S", "4e", 0, 0.9471, 0.25], ["S", "8f", 0.0467, 0.3129, 0.9391], ["S", "8f", 0.2031, 0.0627, 0.5623], ["S", "8f", 0.2404, 0.1878, 0.2495]], "relaxed_in": "r²SCAN+rVV10", "starting_structure": "a measured one from the Crystallography Open Database"}, "values": {"band_gap_in_LAK_in_eV": 3.04, "excess_of_the_least_direct_gap_over_the_band_gap_in_LAK_in_eV": 0}, "notes_on_the_results": {"notes": ["Band gap in LAK, by VASP, on the structure that r²SCAN+rVV10 gave: 3.04 eV, direct, at Γ.", "Band gap in r²SCAN+rVV10 itself, by our DFT code in the ground state: 2.69 eV, direct, at Γ."]}, "run_times": {"this_calculation": ["VASP, LAK ground state and band-edge search (32 atoms, 12 k-points): 1.8 h on 16 vCPUs (AMD EPYC)."]}}